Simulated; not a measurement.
{"material": "amorphous SiO₂/largely crystalline HfO₂ with an oxide layer of 50% Dy and 50% Ra, at 3.6×10¹⁴ cations/cm²", "family": "thinner and thicker dipole layers between amorphous silica and largely crystalline hafnia", "design": {"dopant": "Ra", "codopant": "Dy", "share": 50, "cations": 4}, "added_cations_1e14_per_cm2": {"Dy": 1.81, "Ra": 1.81}, "method": "Learned potentials made this structure. NEP89 quenched the two films, and PET-MAD relaxed them, and then, with every mass set to 25 u, melted the middle of the stack at 5000 K, held it at 3200 K for 4.5 ps, cooled it to 1400 K in 9 ps and then to 100 K, and relaxed it. r²SCAN in our DFT code at 500 eV (PAW, Γ point, dipole correction) then relaxed it for up to 12 steps, towards 0.12 eV/Å. Atoms tagged 0 stayed where the potentials put them, and those tagged 2 moved as one body. The undoped stacks' and crystalline oxides' values were calculated beforehand in our DFT code, with the same PAW files. A threshold shift is the vacuum step of a blank, which is the same stack with a layer of HfO₂, less this stack's. The learned potential is poor for open 4f shells, so it melted Y in place of Dy, and only the DFT relaxation tells the two apart. There Dy is trivalent, with its 4f electrons held in the core, so their levels are left out of the gap. The blank's layer has as many cations as this one. What HSE06 adds to the blank is taken from a blank with eight. No cell was tested for whether bonds still join the silica to the hafnia.", "check_against_measurements": "At this dose the method failed its check. With La, Al and Y, mean shifts from the blank were 0.165 V off, where predicting no shift gives 0.166, though the three came out in the measured order. From the stack with no layer, which wasn't the check's zero, they were 0.05 V off. The measured values were interpolated or scaled from other doses, and the other elements and quantities are unchecked at this one. Measured with Dy alone, in other stacks: about −0.25 V from a 1 nm cap, of which an unknown share reached the interface (Van Elshocht et al., Journal of Vacuum Science and Technology B 27, 209, 2009). No measured shift was compared for Ra.", "limits": "There is no silicon channel, gate metal or fixed charge, and the layer was put at the interface by hand. The potentials have no explicit long-range electrostatics. PET-MAD's energies favour large dipoles more than r²SCAN's do, so it probably exaggerates differences between layers. The slab's free faces can set its gap. The melt's height is fixed by an assumed volume for each oxide, which the added thickness mostly repeats.", "note": "This is one small glass. Its step scatters from glass to glass by 0.6 to 1.2 V, depending on the layer, so only the mean of many is a prediction. A state's shares are as our DFT code divides it among the atoms, and another division would give other shares.", "caution": "Some of these results are doubtful; see the notes after them.", "zero_of_the_shifts": "The blank only adds HfO₂ to HfO₂, which should shift nothing, yet its vacuum step lies 0.21 ± 0.05 V from that of the stack with no layer, for an unknown cause. So the zero of these shifts is unsure by about that much, and those from the blank were mostly more negative than the measured ones.", "threshold_shift_of_all_cells_V": {"mean": -0.518, "standard_error": 0.079, "cells": 128, "mean_from_the_stack_with_no_layer": -0.305}, "r2SCAN": {"vacuum_step_hafnia_less_silica_eV": -1.233, "slab_gap_eV": 3.913, "highest_filled_state_shares": {"Si": 0.05, "O": 0.93, "Hf": 0.0, "Dy": 0.0, "Ra": 0.02}, "lowest_empty_state_shares": {"Si": 0.0, "O": 0.39, "Hf": 0.61, "Dy": 0.0, "Ra": 0.0}, "threshold_shift_V": -0.168, "largest_force_left_eV_per_angstrom": 0.275, "dopants": {"Dy": {"effective_coordination_number": 4.43, "oxygen_bond_angstrom": 2.202, "share_of_its_oxygens_on_Si": 0.56, "share_of_its_oxygens_on_Hf": 0.67}, "Ra": {"effective_coordination_number": 5.05, "oxygen_bond_angstrom": 2.774, "share_of_its_oxygens_on_Si": 0.64, "share_of_its_oxygens_on_Hf": 0.64}}, "Si_O_Si_bridges": 41, "oxygens_on_one_Si": 15, "O_O_bonds": 0}, "structure_from_the_learned_potentials": {"cell_angstrom": [10.5, 10.5, 28.0], "elements": "Si O O Si Si Si Si O O Si Si O Si O O O O O O Si O O Si O O O O Si O Si O Si O O O O O O Si O O O Si O Si O Si Si O Si O Si Si O O Si O O O O O O O Si O Si O O O O O O O O O Hf Hf Hf O O O Hf O Hf O Hf O Hf Hf Hf O O O Hf O O Hf Hf O O Hf Hf O O O Hf O O Hf O O Hf O O O O O Hf Hf O O Hf O O Hf O O Hf Hf O O O O O O O O O O O Hf O O O Dy Dy O O Ra O O Ra O", "tags": "000110000011010101110110011001011111011101001111100011011110010010101010121212222212222122112112112121211122111211212122112212222111211211211122111111111", "positions_angstrom": [[0.76, 0.581, 5.846], [4.452, 4.374, 8.012], [8.65, 3.185, 6.736], [0.755, 8.406, 14.358], [10.117, 4.596, 10.448], [4.683, 7.5, 6.546], [5.706, 1.906, 5.939], [0.191, 9.733, 6.553], [2.17, 0.05, 5.194], [8.631, 1.666, 6.146], [6.147, 7.165, 10.565], [4.532, 7.015, 10.315], [9.533, 9.768, 7.696], [2.029, 4.244, 13.133], [4.379, 6.017, 5.933], [0.744, 3.544, 10.963], [1.183, 1.844, 6.772], [1.751, 0.22, 10.633], [8.786, 4.521, 11.416], [6.851, 10.158, 15.351], [5.341, 3.475, 5.674], [5.641, 10.109, 9.285], [8.07, 5.69, 12.319], [3.704, 10.429, 7.449], [3.813, 7.754, 7.902], [4.266, 10.274, 11.534], [0.237, 6.09, 10.767], [9.352, 4.511, 7.339], [2.787, 3.875, 6.036], [2.23, 3.528, 11.703], [4.206, 8.718, 5.556], [0.596, 4.779, 17.57], [10.398, 9.86, 9.044], [8.198, 5.246, 13.857], [0.946, 1.817, 15.531], [5.742, 5.12, 15.334], [7.197, 1.58, 5.396], [6.378, 8.615, 11.232], [3.185, 4.398, 9.085], [6.587, 6.031, 11.701], [8.646, 0.603, 7.389], [3.37, 4.146, 10.683], [1.56, 3.396, 6.983], [2.054, 3.38, 8.528], [3.264, 7.277, 9.307], [1.694, 7.918, 15.585], [10.437, 7.272, 11.841], [3.192, 0.846, 10.966], [2.152, 8.336, 9.768], [7.62, 7.162, 7.694], [9.89, 1.242, 5.153], [4.726, 0.668, 8.479], [5.83, 10.138, 10.938], [0.89, 7.225, 13.18], [8.622, 8.436, 7.692], [0.996, 9.416, 10.124], [7.06, 6.898, 9.229], [3.854, 1.466, 9.599], [5.869, 0.954, 15.35], [9.582, 4.357, 8.935], [0.354, 4.46, 6.704], [0.089, 8.741, 11.265], [4.675, 0.869, 5.219], [4.265, 4.461, 6.388], [6.714, 0.802, 11.483], [3.661, 10.243, 5.824], [2.523, 5.875, 9.041], [8.454, 5.859, 7.11], [9.719, 8.523, 14.874], [5.608, 1.663, 7.556], [8.041, 10.493, 14.369], [6.298, 7.531, 6.808], [4.523, 4.962, 19.071], [6.502, 1.492, 22.844], [10.03, 8.599, 19.104], [5.064, 1.491, 21.319], [5.928, 1.484, 17.408], [10.319, 4.986, 21.314], [6.176, 10.24, 21.032], [8.946, 4.985, 22.783], [3.65, 6.746, 20.839], [10.314, 1.49, 21.316], [7.462, 1.424, 18.841], [5.061, 8.492, 21.324], [3.648, 10.244, 20.836], [7.649, 10.239, 22.417], [8.908, 3.231, 20.831], [3.42, 6.749, 18.776], [7.652, 6.738, 22.417], [7.652, 3.236, 22.415], [4.805, 1.494, 19.178], [9.957, 3.321, 17.288], [3.69, 8.496, 22.796], [0.774, 1.569, 17.532], [9.596, 7.082, 17.069], [8.902, 6.741, 20.832], [3.24, 10.16, 18.727], [8.678, 10.274, 18.635], [1.25, 8.491, 22.844], [10.111, 5.08, 18.986], [2.399, 6.741, 22.421], [8.525, 3.225, 18.674], [6.185, 3.239, 21.023], [10.003, 1.443, 19.189], [9.48, 2.088, 13.799], [3.493, 3.094, 18.78], [0.935, 3.238, 21.024], [6.507, 4.987, 22.844], [10.015, 0.436, 14.773], [4.666, 10.147, 17.334], [4.496, 6.899, 17.117], [2.401, 3.238, 22.418], [2.296, 1.453, 18.928], [4.753, 8.399, 19.224], [0.928, 6.74, 21.031], [7.456, 8.537, 18.884], [0.926, 10.242, 21.03], [8.526, 6.754, 18.716], [2.397, 10.242, 22.42], [8.942, 8.49, 22.787], [7.478, 4.962, 18.874], [5.904, 8.446, 17.516], [3.692, 1.491, 22.793], [3.657, 3.237, 20.835], [5.943, 4.851, 17.202], [6.177, 6.741, 21.033], [1.255, 4.988, 22.844], [10.313, 8.491, 21.316], [5.068, 4.988, 21.32], [7.143, 3.174, 17.068], [0.569, 5.097, 15.956], [2.248, 8.382, 18.982], [8.898, 10.241, 20.83], [7.071, 6.701, 17.155], [4.614, 3.111, 17.134], [6.502, 8.49, 22.847], [1.792, 3.663, 17.888], [1.637, 6.209, 17.923], [1.25, 1.494, 22.845], [7.212, 10.176, 17.003], [0.844, 8.182, 17.49], [9.713, 0.258, 16.878], [3.696, 4.989, 22.789], [8.942, 1.485, 22.79], [8.19, 7.017, 15.259], [0.32, 3.607, 14.467], [6.372, 8.588, 15.314], [1.004, 9.918, 13.87], [6.91, 2.43, 13.328], [8.882, 7.106, 12.27], [2.829, 2.042, 11.992], [3.544, 6.137, 14.513], [1.632, 10.124, 17.389]]}, "structure_after_r2SCAN": {"cell_angstrom": [10.5, 10.5, 28.0], "elements": "Si O O Si Si Si Si O O Si Si O Si O O O O O O Si O O Si O O O O Si O Si O Si O O O O O O Si O O O Si O Si O Si Si O Si O Si Si O O Si O O O O O O O Si O Si O O O O O O O O O Hf Hf Hf O O O Hf O Hf O Hf O Hf Hf Hf O O O Hf O O Hf Hf O O Hf Hf O O O Hf O O Hf O O Hf O O O O O Hf Hf O O Hf O O Hf O O Hf Hf O O O O O O O O O O O Hf O O O Dy Dy O O Ra O O Ra O", "tags": "000110000011010101110110011001011111011101001111100011011110010010101010121212222212222122112112112121211122111211212122112212222111211211211122111111111", "positions_angstrom": [[0.76, 0.581, 5.846], [4.452, 4.374, 8.012], [8.65, 3.185, 6.736], [0.996, 8.037, 14.412], [10.094, 4.541, 10.457], [4.683, 7.5, 6.546], [5.706, 1.906, 5.939], [0.191, 9.733, 6.553], [2.17, 0.05, 5.194], [8.631, 1.666, 6.146], [6.12, 7.165, 10.521], [4.503, 7.012, 10.294], [9.533, 9.768, 7.696], [2.14, 4.153, 13.116], [4.379, 6.017, 5.933], [0.752, 3.519, 10.973], [1.183, 1.844, 6.772], [1.672, 0.15, 10.688], [8.758, 4.446, 11.41], [6.751, 9.532, 15.164], [5.341, 3.475, 5.674], [5.661, 10.135, 9.289], [7.974, 5.573, 12.29], [3.704, 10.429, 7.449], [3.813, 7.754, 7.902], [4.186, 10.149, 11.465], [0.165, 6.05, 10.723], [9.352, 4.511, 7.339], [2.787, 3.875, 6.036], [2.262, 3.483, 11.675], [4.206, 8.718, 5.556], [0.315, 4.166, 17.462], [10.365, 9.846, 9.059], [7.815, 5.084, 13.791], [0.971, 1.258, 15.55], [5.358, 4.256, 15.098], [7.197, 1.58, 5.396], [6.355, 8.59, 11.221], [3.187, 4.393, 9.077], [6.552, 6.002, 11.605], [8.646, 0.603, 7.389], [3.398, 4.111, 10.661], [1.56, 3.396, 6.983], [2.054, 3.38, 8.528], [3.23, 7.271, 9.292], [2.002, 7.436, 15.511], [10.414, 7.16, 11.87], [3.138, 0.762, 10.942], [2.098, 8.299, 9.766], [7.62, 7.162, 7.694], [9.89, 1.242, 5.153], [4.726, 0.668, 8.479], [5.789, 10.117, 10.955], [0.954, 7.006, 13.114], [8.622, 8.436, 7.692], [0.924, 9.351, 10.157], [7.049, 6.897, 9.207], [3.794, 1.413, 9.586], [5.807, 0.338, 15.171], [9.582, 4.357, 8.935], [0.354, 4.46, 6.704], [-0.005, 8.632, 11.262], [4.675, 0.869, 5.219], [4.265, 4.461, 6.388], [6.589, 0.782, 11.596], [3.661, 10.243, 5.824], [2.508, 5.86, 9.028], [8.454, 5.859, 7.11], [10.091, 8.053, 15.272], [5.608, 1.663, 7.556], [8.083, 9.706, 14.305], [6.298, 7.531, 6.808], [4.236, 4.304, 18.93], [6.191, 0.838, 22.683], [9.79, 8.004, 18.91], [4.753, 0.837, 21.158], [5.683, 0.836, 17.225], [10.008, 4.332, 21.153], [5.865, 9.586, 20.871], [8.636, 4.331, 22.622], [3.339, 6.092, 20.678], [10.003, 0.836, 21.154], [7.176, 0.763, 18.659], [4.751, 7.838, 21.163], [3.337, 9.59, 20.675], [7.338, 9.585, 22.255], [8.598, 2.576, 20.67], [3.169, 6.098, 18.586], [7.341, 6.084, 22.256], [7.342, 2.581, 22.253], [4.542, 0.823, 19.018], [9.714, 2.698, 17.234], [3.38, 7.842, 22.635], [0.544, 1.001, 17.501], [9.389, 6.398, 16.984], [8.591, 6.086, 20.671], [2.993, 9.524, 18.542], [8.45, 9.633, 18.472], [0.939, 7.837, 22.682], [9.826, 4.472, 18.873], [2.088, 6.086, 22.26], [8.212, 2.581, 18.51], [5.874, 2.585, 20.862], [9.704, 0.795, 19.086], [9.521, 1.69, 13.852], [3.253, 2.451, 18.626], [0.625, 2.584, 20.862], [6.197, 4.332, 22.683], [9.966, -0.012, 14.735], [4.456, 9.502, 17.151], [4.352, 6.164, 16.969], [2.09, 2.584, 22.257], [2.054, 0.816, 18.853], [4.501, 7.741, 19.04], [0.618, 6.086, 20.869], [7.185, 7.857, 18.731], [0.616, 9.587, 20.869], [8.236, 6.078, 18.557], [2.086, 9.588, 22.259], [8.632, 7.836, 22.626], [7.172, 4.328, 18.694], [5.678, 7.783, 17.343], [3.381, 0.837, 22.632], [3.346, 2.583, 20.674], [5.643, 4.233, 16.952], [5.866, 6.087, 20.872], [0.945, 4.334, 22.683], [10.002, 7.837, 21.155], [4.757, 4.334, 21.159], [6.9, 2.538, 16.871], [0.234, 4.458, 15.845], [2.027, 7.745, 18.756], [8.588, 9.587, 20.669], [6.895, 6.069, 16.851], [4.373, 2.43, 16.991], [6.192, 7.836, 22.686], [1.53, 3.066, 17.818], [1.356, 5.58, 17.778], [0.939, 0.84, 22.684], [7.049, 9.445, 16.827], [0.609, 7.546, 17.245], [9.443, -0.158, 16.755], [3.385, 4.335, 22.628], [8.631, 0.831, 22.628], [8.224, 6.741, 15.158], [0.624, 3.028, 14.397], [6.174, 7.99, 15.06], [1.026, 9.537, 13.841], [6.878, 2.319, 13.62], [8.9, 6.93, 12.457], [2.798, 1.973, 11.961], [3.966, 6.102, 14.056], [1.342, 9.54, 17.279]]}, "notes_on_the_results": {"known_limit": "Where our DFT code holds a lanthanide's 4f shell in the core, it uses pslibrary's PAW files with an added f projector. That projector was set by agreement with VASP, so a repeat in VASP isn't wholly independent. "}, "run_times": ["melt and quench of 2 cells with the learned potential PET-MAD, 64 runs (153 atoms): 2,595 to 5,361 s each on 4 vCPUs (AMD EPYC, Intel Xeon).", "r²SCAN relaxation in our DFT code, 128 runs (153 atoms): 208 to 2,687 s each on 16 vCPUs (AMD EPYC, Intel Xeon).", "HSE06 single point in our DFT code, 4 runs (153 atoms): 413 to 945 s each on 16 vCPUs (AMD EPYC, Intel Xeon)."]}